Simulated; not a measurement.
{"formula": "CuP10", "space_group": "P-1", "property": "relaxed structure and formation energy", "method": {"name": "r²SCAN+rVV10", "program": "dft", "known_error": "On layered crystals in our tests, it missed measured formation enthalpies by 0.08 eV per atom and volumes by 1.9% on average. Its competing phases and elements may have used any of our builds. Put on one zero, their energies agreed within 0.13 meV per atom in nine of ten, but about one magnetic run in fifty ended in another state."}, "notes": ["The hull is built from a list of measured and predicted phases of these elements, in the same method. Most of those were relaxed by a learned potential and then loosely by DFT, which in a few left the potential's cell as it was.", "In our tests the cohesive energies of 22 transition metals missed by 0.4 eV per atom on average, and a compound carries its elements' errors in proportion.", "A label such as Cu1 counts that element's sites, in the structure's order.", "The formation energy is relative to fcc Cu and black P (measured enthalpies usually start from red P or else from white P, which lies higher).", "Our list of phases has no other structure of this formula, so none was compared.", "The gap in r²SCAN+rVV10 is typically 20 to 30% too narrow, by our tests."], "structure": {"cell": {"a": 7.114, "b": 11.495, "c": 11.83, "alpha": 68.08, "beta": 83.5, "gamma": 84.02}, "sites": [["Cu", "2i", 0.2294, 0.1176, 0.468], ["Cu", "2i", 0.2262, 0.823, 0.7524], ["P", "2i", 0.0542, 0.3203, 0.9201], ["P", "2i", 0.0547, 0.5482, 0.6916], ["P", "2i", 0.0619, 0.8305, 0.462], ["P", "2i", 0.0672, 0.1018, 0.2005], ["P", "2i", 0.1626, 0.8968, 0.2638], ["P", "2i", 0.1672, 0.6307, 0.5004], ["P", "2i", 0.1725, 0.1276, 0.0086], ["P", "2i", 0.1848, 0.355, 0.7338], ["P", "2i", 0.2258, 0.4393, 0.9776], ["P", "2i", 0.2491, 0.2044, 0.259], ["P", "2i", 0.2504, 0.9054, 0.5453], ["P", "2i", 0.239, 0.6117, 0.795], ["P", "2i", 0.4796, 0.4271, 0.2918], ["P", "2i", 0.4892, 0.6497, 0.0567], ["P", "2i", 0.4766, 0.9063, 0.2677], ["P", "2i", 0.4881, 0.1594, 0.5327], ["P", "2i", 0.4794, 0.6381, 0.5127], ["P", "2i", 0.4849, 0.1471, 0.0131], ["P", "2i", 0.4925, 0.8862, 0.7923], ["P", "2i", 0.5002, 0.6278, 0.2487]], "relaxed_in": "r²SCAN+rVV10", "before_relaxation": {"source": "a calculated one from the Materials Project", "space_group": "P-1", "cell": {"a": 7.177, "b": 11.9, "c": 12.301, "alpha": 65.26, "beta": 82.52, "gamma": 82.48}, "sites": [["Cu", "2i", 0.2289, 0.1174, 0.4663], ["Cu", "2i", 0.2289, 0.8212, 0.7497], ["P", "2i", 0.0673, 0.3336, 0.9282], ["P", "2i", 0.068, 0.5584, 0.6985], ["P", "2i", 0.0691, 0.8382, 0.4687], ["P", "2i", 0.0717, 0.1114, 0.2073], ["P", "2i", 0.1674, 0.9081, 0.2741], ["P", "2i", 0.1743, 0.6416, 0.5096], ["P", "2i", 0.1746, 0.1402, 0.0199], ["P", "2i", 0.1863, 0.3659, 0.7451], ["P", "2i", 0.25, 0.4422, 0.9752], ["P", "2i", 0.2552, 0.2056, 0.2601], ["P", "2i", 0.2573, 0.9067, 0.546], ["P", "2i", 0.2583, 0.6132, 0.7937], ["P", "2i", 0.4682, 0.4307, 0.2937], ["P", "2i", 0.4755, 0.6532, 0.0606], ["P", "2i", 0.4788, 0.9116, 0.2754], ["P", "2i", 0.4837, 0.1578, 0.5295], ["P", "2i", 0.486, 0.6442, 0.5156], ["P", "2i", 0.487, 0.1487, 0.0216], ["P", "2i", 0.4891, 0.8843, 0.7896], ["P", "2i", 0.4964, 0.6265, 0.2462]]}}, "values": {"formation_energy_eV_per_atom": -0.069, "energy_above_hull_meV_per_atom": 0, "cohesive_energy_eV_per_atom": 3.67, "band_gap_eV": 1.14, "gap_is_direct": false, "least_direct_gap_eV": 1.2, "density_g_per_cm3": 2.79, "volume_Å3_per_atom": 20.22, "magnetic_order": "none", "dimensions_of_bonding": 2, "is_polar": false, "nearest_neighbours_Å": {"P–P": 2.16, "Cu–P": 2.23}, "neighbours": {"Cu1 and Cu2": "4 P at 2.23 to 2.29 Å [CuP₄, with angles of 101 to 122°]", "P1, P2, P6, P7, P14, P17, P18 and P20": "3 P at 2.19 to 2.31 Å", "P3, P4, P16 and P19": "3 P at 2.16 to 2.25 Å and 1 Cu at 2.23 to 2.27 Å", "P5, P8 and P15": "3 P at 2.20 to 2.31 Å", "P9": "3 P (1 at 2.24, 1 at 2.25 and 1 at 2.32 Å)", "P10": "2 P at 2.16 Å and 1 Cu at 2.29 Å", "P11": "2 P at 2.16 and 2.17 Å and 2 Cu at 2.26 and 2.27 Å", "P12": "3 P (1 at 2.22, 1 at 2.23 and 1 at 2.32 Å) and 1 Cu at 2.28 Å", "P13": "3 P (2 at 2.19 and 1 at 2.22 Å)"}, "shortest_distances_of_other_pairs_Å": {"Cu–Cu": 3.78}, "lowest_mixture_of_other_formulas": [{"formula": "P", "share_of_atoms": 0.591}, {"formula": "Cu2P7", "space_group": "C2/m", "share_of_atoms": 0.409, "formation_energy_eV_per_atom": -0.149, "structure_is_from": "the Materials Project"}], "energy_above_that_mixture_meV_per_atom": -8}, "notes_on_the_results": {"notes": ["DFT reaches this structure both by itself and after a learned potential has taken the relaxation's first steps. No distortion of lower symmetry was looked for, except any that an order of spins or orbitals brings, so the crystal may be unstable against one.", "Through its 4 P, each Cu shares a corner with 1 Cu (Cu–P–Cu 113°).", "The strongest bonds, judged by their lengths, form layers, and the shortest contact between those is P–P at 3.16 Å.", "The relaxed crystal is itself among the listed phases, one from the Materials Project, and the Materials Project or the COD lists a sample in its space group.", "No moments survive from a start with parallel spins.", "The band gap is indirect, from the zone-boundary point k = (0, 0, 0.5) to a point near k = (0.36, 0.13, −0.4). The least direct gap lies at a point near k = (0.33, 0.25, −0.31). Here k is in the reciprocal axes of the conventional cell."]}, "run_times": {"relaxation_and_ground_state": ["The learned potential PET-MAD, first guess at the structure, which DFT may not use (44 atoms): 16 s on 4 vCPUs (AMD EPYC).", "r²SCAN+rVV10 single point, 2 runs (44 atoms, 12 k-points, spin-polarised): 17 to 21 s each on 16 vCPUs (AMD EPYC).", "r²SCAN+rVV10 relaxation, 3 runs (44 atoms): from 19 s (8 k-points, 7 steps) to 31 s (12 k-points, 10 steps) on 16 vCPUs (AMD EPYC), summing to 79 s.", "r²SCAN+rVV10 single point with band energies, 3 runs (44 atoms, 12 k-points): from 33 s (bands at 45 k-points) to 55 s (bands at 84 k-points) on 16 vCPUs (AMD EPYC), summing to 2.1 min.", "Together these used 65 vCPU-minutes."]}}